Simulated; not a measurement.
{"formula": "LiCrBO3", "space_group": "P-1", "property": "electric field gradients and quadrupole couplings", "method": {"name": "r²SCAN+U (U = 1 eV on Cr)", "program": "dft", "known_error": "In our tests on 74 crystals, none a known magnet or with a U, 83 quadrupole couplings lay typically 10% from the measured ones, but small ones can be far off, and in four salts with nearly degenerate d orbitals Fe's Mössbauer splittings were mostly 1.6 to 3 times too large."}, "notes": ["The gradients are for atoms at rest. Vzz is the tensor's principal value of largest size. A coupling is the size of eQVzz/h, for the isotope's tabulated quadrupole moment Q (Stone, IAEA, INDC(NDS)-0833, 2021). A site's number counts its element's sites in the structure's order.", "The gradients are those of the magnetic state, whose order, uneven filling of the orbitals or slight distortion can give a site a gradient or an asymmetry that the structure's symmetry forbids. Where it makes a site's atoms differ, the largest is given. An NQR line leaves out the hyperfine field of that order, which would split it.", "The remaining notes are on the crystal's structure and ground state.", "In our tests on oxides, the gap in r²SCAN with a U missed measured ones by 0.5 eV on average, and was about as often too wide as too narrow.", "r²SCAN+U can choose the wrong magnetic order, or give one to a crystal that really has none."], "caution": "Some of these results are doubtful; see the notes after them.", "structure": {"cell": {"a": 5.24, "b": 5.24, "c": 5.63, "alpha": 90.98, "beta": 114.83, "gamma": 119.37}, "sites": [["Li", "2i", 0.0377, 0.1101, 0.3028], ["Cr", "2i", 0.3394, 0.7263, 0.2526], ["B", "2i", 0.3184, 0.5791, 0.7438], ["O", "2i", 0.148, 0.6473, 0.8414], ["O", "2i", 0.2546, 0.2915, 0.7068], ["O", "2i", 0.4668, 0.1997, 0.3315]], "relaxed_in": "r²SCAN+U (U = 1 eV on Cr)", "starting_structure": "a calculated one from the Materials Project"}, "values": {"sites": {"Li": {"Vzz_1e21_V_per_m2": 0.128, "asymmetry": 0.32, "isotope": "7Li", "quadrupole_coupling_size_MHz": 0.123, "highest_NQR_line_MHz": 0.063}, "Cr": {"Vzz_1e21_V_per_m2": 8.27, "asymmetry": 0.25, "isotope": "53Cr", "quadrupole_coupling_size_MHz": 30.0, "highest_NQR_line_MHz": 15.2}, "B": {"Vzz_1e21_V_per_m2": 2.85, "asymmetry": 0.14, "Vzz_axis": "at 88° to its shortest bond (to O)", "isotope": "11B", "quadrupole_coupling_size_MHz": 2.8, "highest_NQR_line_MHz": 1.4}, "O1": {"Vzz_1e21_V_per_m2": -6.44, "asymmetry": 0.68, "isotope": "17O", "quadrupole_coupling_size_MHz": 3.99, "highest_NQR_line_MHz": 1.11}, "O2": {"Vzz_1e21_V_per_m2": -5.35, "asymmetry": 0.99, "isotope": "17O", "quadrupole_coupling_size_MHz": 3.31, "highest_NQR_line_MHz": 0.878}, "O3": {"Vzz_1e21_V_per_m2": -6.3, "asymmetry": 0.72, "isotope": "17O", "quadrupole_coupling_size_MHz": 3.9, "highest_NQR_line_MHz": 1.08}}}, "ground_state": {"method": "r²SCAN+U", "program": "dft", "energy_above_hull_meV_per_atom": 111, "magnetic_order": "antiferromagnetic"}, "notes_on_the_results": {"notes": ["By Löwdin's projections, B's p orbital along the axis of Vzz holds 0.53 electrons, and the two across it 0.65 each on average. These counts move charge from anions to cations, so they compare only between sites with like neighbours, and to about 0.03 electron. In our tests an imbalance of under 0.2 electron followed the gradient poorly.", "Where the asymmetry is near 1, Vzz's sign and axis say little.", "The remaining notes are on the crystal's structure and ground state.", "Another structure of this formula, one from the Materials Project in space group P-6, lies 9 meV per atom below the crystal.", "The lowest calculated mixture of competing phases rests on the fitted energy of Cr, with which that metal's compounds are usually off by 0.1 eV for each of its atoms, and seldom by over 0.3. Alloys and other metal-rich compounds of Cr are left out in r²SCAN+U, and one of them might lower the mixture.", "The electrons with a U may settle in several states, and this is the lowest that a search found in this cell."]}, "run_times": {"this_property": ["r²SCAN+U single point with electric field gradients (24 atoms, 168 k-points, spin-polarised): 51 s on 16 vCPUs (Intel Xeon).", "r²SCAN+U single point (24 atoms, 168 k-points, spin-polarised): 72 s on 16 vCPUs (Intel Xeon).", "Together these used 33 vCPU-minutes."]}}